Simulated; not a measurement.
{"formula": "Zn0.5Cd0.5TiO3", "space_group": "R-3", "property": "random alloy", "of": {"alloy": "Zn1-xCdxTiO3", "x": 0.5}, "method": {"name": "r²SCAN on a special quasirandom cell of 120 atoms, at 0 K and without the entropy of mixing; the gap is HSE06's without spin–orbit coupling, self-consistent on one k-point, plus what a dense mesh adds in the end members, and with degenerate band edges averaged", "program": "The DFT code, and icet 4.0 for the arrangement", "known_error": "In our tests on 35 oxides of early transition metals to which it gave over 4 eV, HSE06's gap was always wider than the measured one, mostly an edge of absorption, by 1.0 eV on average; in 15 alloys, mostly of tetrahedral semiconductors, its bowing was 0.2 eV off on average."}, "notes": ["A point with no name holds a band edge of an end member, and in the alloy may lie on a valley's slope.", "The distances are means over each shared site's 6 nearest atoms.", "The formation energy is relative to hcp Cd, hcp Zn, ω-Ti (lower in r²SCAN than its usual form) and O₂ molecules.", "Coordinates of k are in the reciprocal axes of the conventional cell."], "caution": "Some of these results are doubtful; see the notes after them.", "values": {"band_gap_eV": 4.79, "band_gap_with_spin_orbit_eV": 4.79, "gap_type": null, "valence_top_at": "near k = (0.52, −0.42, 0.21)", "conduction_bottom_at": "near k = (0, 0.29, 0.14)", "least_direct_gap_eV": 4.84, "gaps_to_the_conduction_edge_at_other_points_eV": {"near k = (0.09, 0.39, 0.33)": 4.81, "near k = (0.13, 0.11, 0.35)": 4.92, "Γ": 5.04, "near k = (0, 0, 0.52)": 5.07}, "bowing_at_this_x_eV": -0.03, "end_members_gaps_in_this_structure_eV": {"ZnTiO3": 4.77, "CdTiO3": 4.67}, "mixing_energy_meV_per_atom": 14.5, "interaction_parameter_eV_per_shared_site": 0.291, "formation_energy_eV_per_atom": -2.587, "density_g_per_cm3": 5.55, "volume_Å3_per_atom": 11.06, "volume_above_vegards_law_percent": 0.2, "mean_nearest_neighbour_distances_Å": {"Zn–O": 2.17, "Cd–O": 2.29}}, "structure": {"cell": {"a": 5.169, "c": 14.346}, "sites": [[{"Zn": 0.5, "Cd": 0.5}, "6c", 0, 0, 0.1367], ["Ti", "6c", 0, 0, 0.3525], ["O", "18f", 0.0129, 0.3797, 0.9234]], "relaxed_in": "r²SCAN", "starting_structure": "one between the relaxed ZnTiO3 and CdTiO3, both begun in the structure of ZnTiO3, which is a calculated one from the Materials Project"}, "ground_state": {"method": "r²SCAN", "program": "dft", "energy_above_hull_meV_per_atom": 19}, "notes_on_the_results": {"notes": ["The direct and indirect gaps are too close to tell which is the smaller.", "The bowing is of the gap from near k = (0.52, −0.42, 0.21) to near k = (0, 0.29, 0.14), which is 4.89 eV in ZnTiO3 and 4.68 in CdTiO3.", "Among measured and predicted phases the hull is of CdTiO3 (R-3), Zn2Ti3O8 (P4_332) and ZnO (P6_3mc), and lies 4 meV per atom below the end members in this structure, from which the mixing energy is taken.", "The structure is the supercell's average, in ZnTiO3's symmetry, and the atoms lie up to 0.16 Å from its sites. A learned potential took the relaxation's first steps, and DFT finished it."]}, "run_times": {"this_property": ["r²SCAN single point, 2 runs (10 atoms): 6 s (432 k-points) and 9 s (98 k-points, spin-polarised) on 4 vCPUs (Intel Xeon).", "r²SCAN relaxation (10 atoms, 98 k-points, 5 steps): 7 s on 4 vCPUs (Intel Xeon 6975P-C).", "r²SCAN single point with band energies, 3 runs (10 atoms, 98 k-points): from 5 s (bands at 30 k-points) to 11 s (bands at 31 k-points) on 4 vCPUs (Intel Xeon), summing to 23 s.", "The learned potential PET-MAD, first guess at the structure, which DFT may not use (10 atoms): 13 s on 4 vCPUs (AMD EPYC).", "r²SCAN single point, 4 runs (10 atoms): from 8 s (98 k-points, spin-polarised) to 12 s (96 k-points) on 4 vCPUs, summing to 42 s.", "r²SCAN relaxation (10 atoms, 98 k-points, 6 steps): 12 s on 4 vCPUs (Intel Xeon).", "r²SCAN relaxation (120 atoms, 2×2×2 k-mesh, 5 steps): 80 s on 16 vCPUs (AMD EPYC).", "r²SCAN single point with band energies, 5 runs (10 atoms): from 6 s (12 k-points, bands at 6 k-points) to 16 s (98 k-points, bands at 92 k-points) on 4 vCPUs (Intel Xeon), summing to 54 s.", "r²SCAN single point with band energies (120 atoms, 1 k-point, bands at 14 k-points): 58 s on 16 vCPUs (Intel Xeon).", "The learned potential PET-MAD, relaxations of the shaken end members, with the choice of their supercell (120 atoms): 42 s on 4 vCPUs (AMD EPYC).", "HSE06 single point with band energies, 4 runs (10 atoms, bands at 6 k-points): from 11 s (50 k-points) to 29 s (12 k-points) on 16 vCPUs (Intel Xeon), summing to 77 s.", "icet and the learned potential PET-MAD, search for a special quasirandom structure, and its relaxation to start DFT from (120 atoms): 78 s on 4 vCPUs (AMD EPYC).", "r²SCAN+SOC single point with band energies, 2 runs (10 atoms, 12 k-points, bands at 6 k-points): 13 to 14 s each on 4 vCPUs (Intel Xeon).", "HSE06 single point with unfolded bands (120 atoms, 1 k-point, bands at 6 k-points): 50 min on 16 vCPUs (Intel Xeon).", "Together these used 15 vCPU-hours.", "Its runs, timed or not, include those on its pure end members."]}}